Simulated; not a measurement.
{"formula": "Ta2NiS5", "space_group": "Cmcm", "property": "relaxed structure and ground state", "method": {"name": "PBE0", "program": "dft", "in_general": "The crystal is relaxed with density functional theory in a plane-wave PAW code, using PBE0, a hybrid functional with a quarter of exact exchange, with spin. DFT starts from a learned potential's guess (PET-MAD or PET-OMat) where that lies near the starting structure, and from the starting structure too where the guess goes far. A few collinear magnetic orders are tried wherever a moment survives, and the relaxation keeps the starting symmetry unless such an order lowers it. All this is at 0 K, for perfectly ordered crystals, without zero-point energy, spin–orbit coupling, a Hubbard U or long-range dispersion forces. Here r²SCAN relaxes each crystal first and searches its magnetic orders. PBE0 then relaxes it again on a coarser k-mesh, and its energy is corrected to the usual mesh by the change that r²SCAN shows between the two. In HSE06, where we tested it, that leaves an error of about 2 meV per atom in an insulator, and up to 20 in a metal. Where both functionals give a crystal no moments and a gap of over 0.15 eV, and r²SCAN shows that the coarser mesh displaces its structure, that is corrected in the same way.", "caveats": ["PBE0 is meant for wide gaps. In our tests, those that it put under 5 eV were 0.5 eV too wide on average, though ZnO's and AgCl's were a little too narrow.", "Elemental Ni's magnetic order and energy are in doubt, since its d orbitals have several states. In our tests in HSE06, a ferromagnet of lower symmetry lay 0.05 eV per atom below the cubic one that was compared."]}, "notes": ["Elemental Ni's magnetic order and energy are in doubt, since its d orbitals have several states. In our tests in HSE06, a ferromagnet of lower symmetry lay 0.05 eV per atom below the cubic one that was compared."], "values": {"volume_Å3_per_atom": 22.33, "density_g_per_cm3": 5.4, "formation_energy_eV_per_atom": -1.068, "band_gap_eV": 1.24, "least_direct_gap_eV": 1.24, "magnetic_order": "none"}, "structure": {"cell": {"a": 3.425, "b": 13.803, "c": 15.117}, "sites": [["Ni", "4c", 0, 0.2009, 0.25], ["Ta", "8f", 0, 0.2764, 0.6102], ["S", "4c", 0, 0.8079, 0.25], ["S", "8f", 0, 0.103, 0.1343], ["S", "8f", 0, 0.3373, 0.0504]], "relaxed_in": "PBE0", "starting_structure": "a calculated one from the Materials Project", "before_relaxation": {"space_group": "Cmcm", "cell": {"a": 3.43, "b": 12.67, "c": 15.162}, "sites": [["Ni", "4c", 0, 0.1992, 0.25], ["Ta", "8f", 0, 0.2782, 0.609], ["S", "4c", 0, 0.8138, 0.25], ["S", "8f", 0, 0.0904, 0.1361], ["S", "8f", 0, 0.3467, 0.0501]]}}, "notes_on_the_results": {"notes": ["Relaxed Ta₂NiS₅: space group Cmcm, 16 atoms in the primitive cell, 22.33 Å³ per atom, 5.40 g/cm³", "Neighbours: Ni has 4 S (2 at 2.21 and 2 at 2.26 Å) and 4 Ta at 2.74 Å [NiS₄ tetrahedron, angles 98 to 114°]. Ta has 6 S at 2.41 to 2.57 Å and 2 Ni at 2.74 Å [TaS₆ octahedron, angles 82 to 102°]. S1 has 2 Ni at 2.26 Å and 2 Ta at 2.41 Å. S2 has 1 Ni at 2.21 Å and 2 Ta at 2.42 Å. S3 has 3 Ta (2 at 2.49 and 1 at 2.57 Å). The shortest Ni–Ni distance is 3.42 Å and Ta–Ta 3.42 Å.", "The strongest bonds, judged by their lengths, form layers, and the shortest contact between those is S–S at 4.24 Å.", "Formation energy: −1.068 eV per atom, from fcc Ni (space group Fm-3m, antiferromagnetic in the lowest state that our search found in PBE0, unlike the real metal), bcc Ta (space group Im-3m) and orthorhombic S₈ (space group Fddd).", "Magnetism: no moments. No lower state with moments came from a search in r²SCAN, or from a start with high spins in PBE0.", "r²SCAN had relaxed the crystal to 20.74 Å³ per atom.", "Band gap (PBE0): 1.24 eV, direct, at Γ. On this structure r²SCAN's gap is 0.08 eV, and direct. PBE0 is meant for wide gaps. In our tests, those that it put under 5 eV were 0.5 eV too wide on average, though ZnO's and AgCl's were a little too narrow."]}, "run_times": {"this_calculation": ["r²SCAN single point, 4 runs (16 atoms): from 8 s (40 k-points) to 17 s (180 k-points, light settings) on 4 vCPUs (AMD EPYC), summing to 57 s.", "r²SCAN single point, 8 runs: from 7 s (16 atoms, 120 k-points, spin-polarised, light settings) to 39 s (32 atoms, 60 k-points, spin-polarised, light settings) on 16 vCPUs, summing to 2.9 min.", "r²SCAN relaxation, 2 runs (16 atoms): 19 s (324 k-points, 2 steps) and 23 s (225 k-points, 9 steps) on 16 vCPUs (AMD EPYC).", "PBE0 single point, 3 runs (16 atoms, 40 k-points): from 19 s to 91 s (spin-polarised) on 16 vCPUs, summing to 2.5 min.", "PBE0 single point, 2 runs (16 atoms, 40 k-points): 3.0 min and 5.5 min (spin-polarised) on 16 vCPUs.", "PBEsol+U single point (16 atoms, 12 k-points, spin-polarised): 11 s on 4 vCPUs (AMD EPYC).", "PBE0 relaxation, 2 runs (16 atoms, 40 k-points): 57 s (2 steps) and 3.4 min (8 steps) on 16 vCPUs.", "r²SCAN single point with band energies, 2 runs (16 atoms, 160 k-points): 11 s (bands at 4 k-points) and 14 s (bands at 124 k-points) on 16 vCPUs (AMD EPYC).", "Together these used 5.2 vCPU-hours."]}}